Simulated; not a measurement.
{"formula": "Fe2TaAl", "space_group": "Fm-3m", "property": "refractive index and optical absorption", "method": {"name": "r²SCAN by independent particles, moved to HSE06's gap, without excitons, local fields, phonons or spin–orbit coupling", "program": "dft"}, "notes": ["The onsets share the error of HSE06's gap. In our tests on eight compounds of Cr, Fe, Co or Ni without moments, HSE06's gap was always wider than the measured one, by 0.5 to 2.3 eV, about as much as it lay above plain r²SCAN's.", "The remaining notes are on the crystal's structure and ground state.", "In an intermetallic compound, boride, carbide or silicide of a transition metal, the gap in r²SCAN can be too wide as well as too narrow."], "caution": "Some of these results are doubtful; see the notes after them.", "values": {"refractive_index_at_long_wavelengths": 4.46, "electronic_permittivity": 19.9, "refractive_index_at_589_nm": 5.84, "abbe_number": null, "onset_of_direct_absorption_at_1_per_μm_eV": 1.81, "onset_above_band_gap_eV": 0.0, "onset_of_direct_absorption_at_10_per_μm_eV": 2.01, "direct_absorption_at_589_nm_per_μm": 16, "efficiency_of_an_ideal_solar_cell_0.5_μm_thick_by_direct_absorption_percent": 26.7}, "structure": {"cell": {"a": 5.865}, "sites": [["Fe", "8c", 0.25, 0.25, 0.25], ["Ta", "4a", 0, 0, 0], ["Al", "4b", 0.5, 0.5, 0.5]], "relaxed_in": "r²SCAN", "starting_structure": "a calculated one from the Open Quantum Materials Database"}, "ground_state": {"method": "r²SCAN", "program": "dft", "energy_above_hull_meV_per_atom": 0, "magnetic_order": "none"}, "notes_on_the_results": {"notes": ["The shift to HSE06's gap, of 1.04 eV, is probably set by d or f levels. It would then be false for the other transitions, and this spectrum far from the real one.", "Every transition is moved up by 1.04 eV, which makes the least direct gap 1.81 eV, as in HSE06. That is also its band gap.", "The transition across r²SCAN's least direct gap, at Γ, is weak: its Kane energy 2|p|²/m is 0.75 eV, as a mean over polarisations. Several states lie at each end, and the Kane energy is summed over those at one end. The first transition at that point whose mean Kane energy is 1 eV or more lies 1.98 eV higher.", "Up to 9 eV, the mean ε₂, smoothed, has a peak of 37 at 3.6 eV.", "Light of 589 nm lies above the direct gap, so the index there is the real part of a complex one, which we haven't tested and which can change fast with the wavelength. The index doesn't rise from 656 nm to 486, where it is 5.57 and 5.39, so it has no Abbe number.", "Sunlight (AM1.5G) offers 19.4 mA/cm² above the band gap of 1.81 eV, of which a film 500 nm thick on a mirror, with no reflection at its front, absorbs 19.2. With only the radiative loss of a perfect absorber with that gap, a film's efficiency would be 26.7%. That is as uncertain as the absorption near the edge.", "The shift exceeds the gap that it corrects, so the strength of the absorption near the edge is uncertain.", "Spin–orbit coupling, which is left out, narrows the least direct gap by 0.24 eV, and may move the onsets by as much."], "on_the_method": {"known_error": "In our test on pyrite, in which so large a shift was set by d levels, this method put the edge of absorption over 1 eV too high."}}, "run_times": {"this_property": ["HSE06 single point with band energies (4 atoms, 7×7×7 k-mesh, bands at 3 k-points): 8 s on 16 vCPUs (AMD EPYC).", "r²SCAN single point with independent-particle optics, 2 runs (4 atoms, 9×9×9 k-mesh): 4 s (1 k-point for the optics, 21 empty bands) and 12 s (28 empty bands) on 4 vCPUs (AMD EPYC).", "Together these used 3.2 vCPU-minutes."]}}